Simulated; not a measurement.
{"series": "Loss of a proton from M(VI) with 2 × acetate, at a net charge of 0", "what_changes": "the element M", "about": "These values are gathered from the members' own records, and the series may have further members that aren't given here. A pair of members is compared in the methods that have both. The methods disagree on it if two put it in opposite orders, each by more than any stated margin, and it's otherwise too close to tell if one is within that margin. Signs are counted likewise. A percentage is null where the mean size is within the margin. Agreement between methods doesn't show that they're right.", "quantities": [{"quantity": "pKa, with 12 outer waters", "methods_and_checks": ["Single points in def2-TZVPD and SMD water, with any CCSD(T) in a local approximation (DLPNO) and near its basis limit, on B3LYP-D4's structures and vibrations of the lowest forms that a learned potential proposed, at 25 °C. Any CCSD(T) has ωB97M-V's outer waters. All methods share their arrangements, which scatter by about 6 kJ/mol a solute, so small differences between members may be chance. Against 183 pKa values of complexes and oxoacids that were measured, or follow from measured constants, ωB97M-V's values with 12 outer waters were 1.6 powers of ten off on average (26% of their mean size), with a mean error of −0.3. The other methods' average misses were: PBE0-D3(BJ) 2.2, r²SCAN-D4 2.6, CCSD(T) 2.1 (on 81). Between like-charged cases that differ only in the ion or the ligand, the 1548 changes were off by 55% of their measured mean size, and 90% of the 1221 of a power of ten or more had the right sign. Within one oxidation state, the 563 changes were off by 80% of their measured mean size, and 85% of the 362 of a power of ten or more had the right sign. The check of ωB97M-V, whose marks were 2 powers of ten, 50% and 85%, was missed. ", "The local approximation can err more for a metal's oxo ions than for other species. On seven such reactions it was within 0.04 eV of canonical CCSD(T) for four, and off by 1.0, 2.2 and 2.3 powers of ten for the rest, the last being for HMnO₄'s pKa with no outer waters, which it puts at −2.0 against the canonical −4.3 (about 50% off)."], "members": [{"member": "Mo", "note": "[MoO₂(C₂H₃O₂)(C₂H₄O₂)(OH)(H₂O)] ⇌ [MoO₃(C₂H₃O₂)(C₂H₄O₂)]⁻ + H₂O + H⁺.", "ωB97M-V": 2.1, "PBE0-D3(BJ)": -0.4, "r²SCAN-D4": -0.7, "CCSD(T)": 2.6}, {"member": "W", "note": "[WO₂(C₂H₄O₂)₂(OH)₂] ⇌ [WO₂(C₂H₃O₂)₂(OH)(H₂O)]⁻ + H⁺.", "ωB97M-V": -0.9, "PBE0-D3(BJ)": -0.9, "r²SCAN-D4": -1.2, "CCSD(T)": -1.2}], "agreement": {"margin": 0.5, "all methods": {"on_each_member's_sign": {"agree": 1, "disagree": 1}, "on_each_pair's_order": {"agree": 0, "disagree": 0, "too_close_to_tell": 1}}, "PBE0-D3(BJ) against ωB97M-V": {"on_each_member's_sign": {"agree": 1, "disagree": 0, "too_close_to_tell": 1}, "on_each_pair's_order": {"agree": 0, "disagree": 0, "too_close_to_tell": 1}, "mean_difference": -1.25, "mean_absolute_difference_as_percent_of_the_mean_size": 83.3, "mean_absolute_difference_in_changes_between_members_as_percent_of_their_mean_size": 83.3}, "r²SCAN-D4 against ωB97M-V": {"on_each_member's_sign": {"agree": 1, "disagree": 1}, "on_each_pair's_order": {"agree": 0, "disagree": 0, "too_close_to_tell": 1}, "mean_difference": -1.55, "mean_absolute_difference_as_percent_of_the_mean_size": 103.3, "mean_absolute_difference_in_changes_between_members_as_percent_of_their_mean_size": 83.3}, "CCSD(T) against ωB97M-V": {"on_each_member's_sign": {"agree": 2, "disagree": 0}, "on_each_pair's_order": {"agree": 1, "disagree": 0}, "mean_difference": 0.1, "mean_absolute_difference_as_percent_of_the_mean_size": 26.7, "mean_absolute_difference_in_changes_between_members_as_percent_of_their_mean_size": 26.7}}}, {"quantity": "pKa, with no outer waters", "methods_and_checks": ["Single points in def2-TZVPD and SMD water, with any CCSD(T) in a local approximation (DLPNO) and near its basis limit, on B3LYP-D4's structures and vibrations of the lowest forms that a learned potential proposed, at 25 °C. Each species' form was chosen by ωB97M-V, allowing for outer waters, and so needn't be its lowest without them, or in another method. Against 184 pKa values of complexes and oxoacids that were measured, or follow from measured constants, ωB97M-V's values with no outer waters were 3.7 powers of ten off on average (61% of their mean size), with a mean error of −1.6. The other methods' average misses were: PBE0-D3(BJ) 3.7, r²SCAN-D4 3.6, LC-ωPBE-D3(BJ) 3.8, CCSD(T) 4.3 (on 98). Between like-charged cases that differ only in the ion or the ligand, the 1583 changes were off by 91% of their measured mean size, and 87% of the 1256 of a power of ten or more had the right sign. Within one oxidation state, the 564 changes were off by 118% of their measured mean size, and 85% of the 363 of a power of ten or more had the right sign. The check of ωB97M-V, whose marks were 2 powers of ten, 50% and 85%, was missed. ", "The local approximation can err more for a metal's oxo ions than for other species. On seven such reactions it was within 0.04 eV of canonical CCSD(T) for four, and off by 1.0, 2.2 and 2.3 powers of ten for the rest, the last being for HMnO₄'s pKa with no outer waters, which it puts at −2.0 against the canonical −4.3 (about 50% off)."], "members": [{"member": "Mo", "note": "[MoO₂(C₂H₃O₂)(C₂H₄O₂)(OH)(H₂O)] ⇌ [MoO₃(C₂H₃O₂)(C₂H₄O₂)]⁻ + H₂O + H⁺.", "ωB97M-V": -2.7, "PBE0-D3(BJ)": -1.2, "r²SCAN-D4": -2.8, "LC-ωPBE-D3(BJ)": -0.1, "CCSD(T)": -0.5}, {"member": "W", "note": "[WO₂(C₂H₄O₂)₂(OH)₂] ⇌ [WO₂(C₂H₃O₂)₂(OH)(H₂O)]⁻ + H⁺.", "ωB97M-V": -0.6, "PBE0-D3(BJ)": 2.3, "r²SCAN-D4": 1.2, "LC-ωPBE-D3(BJ)": 2.1, "CCSD(T)": 0.8}], "agreement": {"margin": 0.5, "all methods": {"on_each_member's_sign": {"agree": 0, "disagree": 1, "too_close_to_tell": 1}, "on_each_pair's_order": {"agree": 1, "disagree": 0}}, "PBE0-D3(BJ) against ωB97M-V": {"on_each_member's_sign": {"agree": 1, "disagree": 1}, "on_each_pair's_order": {"agree": 1, "disagree": 0}, "mean_difference": 2.2, "mean_absolute_difference_as_percent_of_the_mean_size": 133.3, "mean_absolute_difference_in_changes_between_members_as_percent_of_their_mean_size": 66.7}, "r²SCAN-D4 against ωB97M-V": {"on_each_member's_sign": {"agree": 1, "disagree": 1}, "on_each_pair's_order": {"agree": 1, "disagree": 0}, "mean_difference": 0.85, "mean_absolute_difference_as_percent_of_the_mean_size": 57.6, "mean_absolute_difference_in_changes_between_members_as_percent_of_their_mean_size": 90.5}, "LC-ωPBE-D3(BJ) against ωB97M-V": {"on_each_member's_sign": {"agree": 0, "disagree": 1, "too_close_to_tell": 1}, "on_each_pair's_order": {"agree": 1, "disagree": 0}, "mean_difference": 2.65, "mean_absolute_difference_as_percent_of_the_mean_size": 160.6, "mean_absolute_difference_in_changes_between_members_as_percent_of_their_mean_size": 4.8}, "CCSD(T) against ωB97M-V": {"on_each_member's_sign": {"agree": 0, "disagree": 1, "too_close_to_tell": 1}, "on_each_pair's_order": {"agree": 1, "disagree": 0}, "mean_difference": 1.8, "mean_absolute_difference_as_percent_of_the_mean_size": 109.1, "mean_absolute_difference_in_changes_between_members_as_percent_of_their_mean_size": 38.1}}}]}